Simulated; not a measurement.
{"formula": "LaSb2", "space_group": "Cmce", "property": "electric field gradients and quadrupole couplings", "method": {"name": "r²SCAN+rVV10", "program": "dft", "known_error": "In our tests on 74 crystals, 83 quadrupole couplings of various elements lay typically 10% from the measured ones, and within 25% four times in five, though small ones can be far off."}, "notes": ["The gradients are for atoms at rest. Vzz is the tensor's principal value of largest size. A coupling is the size of eQVzz/h, for the isotope's tabulated quadrupole moment Q (Stone, IAEA, INDC(NDS)-0833, 2021). A site's number counts its element's sites in the structure's order.", "Spin–orbit coupling is left out, which can move the gradients at and beside Sb. In our tests it moved some heavy elements' by next to nothing, and Bi's in Bi₂Se₃ by over half."], "caution": "Some of these results are doubtful; see the notes after them.", "structure": {"cell": {"a": 6.329, "b": 6.208, "c": 18.738}, "sites": [["La", "8f", 0, 0.1348, 0.1099], ["Sb", "8e", 0.25, 0.3699, 0.25], ["Sb", "8f", 0, 0.1297, 0.4383]], "relaxed_in": "r²SCAN+rVV10", "starting_structure": "a calculated one from the Materials Project"}, "values": {"sites": {"La": {"Vzz_1e21_V_per_m2": 4.36, "asymmetry": 0.56, "isotope": "139La", "quadrupole_coupling_size_MHz": 21.7, "highest_NQR_line_MHz": 4.5}, "Sb1": {"Vzz_1e21_V_per_m2": -43.7, "asymmetry": 0.01, "Vzz_axis": "along c", "isotope": "121Sb", "quadrupole_coupling_size_MHz": 574, "highest_NQR_line_MHz": 172}, "Sb2": {"Vzz_1e21_V_per_m2": 37.5, "asymmetry": 0.05, "Vzz_axis": "towards a neighbouring Sb", "isotope": "121Sb", "quadrupole_coupling_size_MHz": 493, "highest_NQR_line_MHz": 148}}}, "ground_state": {"method": "r²SCAN+rVV10", "program": "dft", "energy_above_hull_meV_per_atom": 0, "magnetic_order": "none"}, "notes_on_the_results": {"notes": ["By Löwdin's projections, Sb1's p orbital along the axis of Vzz holds 1.40 electrons, and the two across it 0.98 each on average; Sb2's p orbital along the axis of Vzz holds 0.95 electrons, and the two across it 1.33 each on average. These counts move charge from anions to cations, so they compare only between sites with like neighbours, and to about 0.03 electron. In our tests such counts followed large changes of a gradient, but not always those of about 10%.", "At La, a coarser mesh of k-points may change the gradient by up to a quarter, or by 0.04 × 10²¹ V/m² where it is small."]}, "run_times": {"this_property": ["r²SCAN+rVV10 single point with electric field gradients, 2 runs (12 atoms): 22 s (256 k-points) and 35 s (512 k-points) on 16 vCPUs (AMD EPYC).", "r²SCAN+rVV10 single point (12 atoms, 256 k-points): 19 s on 16 vCPUs (AMD EPYC).", "Together these used 20 vCPU-minutes."]}}